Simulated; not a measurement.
{"formula": "CuMg2TeO6", "space_group": "P1", "property": "Bader charges", "method": {"name": "r²SCAN+U (U = 3 eV on Cu), with Bader's analysis of the density", "program": "our DFT code", "known_error": "In our tests on over 100 crystals, our DFT code's and VASP's mean charges of an element differed by 0.01 e in the median, and by about 0.3 e at most, in perchlorates, where our DFT code's match a calculation with all the electrons."}, "notes": ["Sites are numbered by element in the order of the structure's list, and are given only where an element's atoms differ by 0.05 e or more.", "A Bader charge is not an oxidation state: in a salt it's usually smaller, and in an alloy it also counts how the atoms share the space.", "Our own script averages the atoms' charges, and gives any maximum of the density on a bond between two like atoms of a non-metal or metalloid to those atoms.", "The values leave out spin–orbit coupling.", "The remaining notes are on the crystal's structure and ground state.", "In our tests on ten oxides and oxychlorides of divalent Cu, the gap in r²SCAN with a U missed measured ones by 0.4 eV on average, and was from 1.0 too narrow to 0.4 too wide.", "r²SCAN+U can choose the wrong magnetic order, or give one to a crystal that really has none."], "structure": {"cell": {"a": 5.024, "b": 5.205, "c": 5.353, "alpha": 63.52, "beta": 89.66, "gamma": 61.92}, "sites": [["Cu", "1a", 0, 0, 0], ["Mg", "1a", 0.2122, 0.5708, 0.6228], ["Mg", "1a", 0.739, 0.542, 0.1507], ["Te", "1a", 0.5165, 0.9723, 0.5336], ["O", "1a", 0.1422, 0.076, 0.3121], ["O", "1a", 0.2946, 0.0961, 0.7992], ["O", "1a", 0.4428, 0.4132, 0.3409], ["O", "1a", 0.5922, 0.5289, 0.7908], ["O", "1a", 0.7911, 0.8066, 0.3151], ["O", "1a", 0.8995, 0.7975, 0.8101]], "relaxed_in": "r²SCAN+U (U = 3 eV on Cu)", "starting_structure": "a calculated one from the Alexandria database"}, "values": {"mean_charges_e": {"Cu": 1.28, "Mg": 1.76, "Te": 3.4, "O": -1.37}, "charges_of_unlike_sites_e": {"O1": -1.36, "O2": -1.34, "O3": -1.38, "O4": -1.39, "O5": -1.37, "O6": -1.36}, "mean_basin_volumes_Å3": {"Cu": 9.4, "Mg": 4.7, "Te": 8.6, "O": 13.2}}, "ground_state": {"method": "r²SCAN+U", "program": "our DFT code", "energy_above_hull_meV_per_atom": 39, "magnetic_order": "antiferromagnetic"}, "run_times": {"this_property": ["Our DFT code, r²SCAN+U single point with Bader charges (20 atoms, 192 k-points, spin-polarised): 88 s on 16 vCPUs (AMD EPYC)."]}}